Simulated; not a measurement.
{"formula": "BaMgO2", "space_group": "Cmcm", "property": "point defect", "of": {"defect": "Mg on Ba's site"}, "method": {"name": "HSE06 supercell at one k-point, with the atoms held where r²SCAN left them after a search in PBEsol, and corrected for its size", "program": "VASP 6.6.1, with our DFT code for the band gap and the permittivities, and pydefect 0.10.1 for the correction", "known_error": "This sort of defect wasn't checked systematically, but donors' levels deeper than 0.1 eV were 0.3 eV from measured ones on average, and anion vacancies' 0.5 eV; it binds localised holes less deeply than our study in r²SCAN, by up to 2 eV in the widest gaps."}, "notes": ["Charges from +2 to −2 were calculated, in a supercell of 48 atoms whose images lie 10.0 Å apart. There, at one mean-value k-point, away from Γ, VASP relaxed 19 defect structures with PBEsol, and then, with r²SCAN, the best at each charge that the defect held. A relaxation stops, often at its first step in the second functional, once it is predicted to gain under 4 meV more in the first or 8 meV in the second, and that gain is counted. One that runs out of steps may have up to 50 meV left. The size correction (after Kumagai and Oba) uses a static permittivity of 13 to 21 by axis.", "An electron that might trap itself beside it wasn't sought.", "The remaining notes are on the crystal's structure and ground state.", "The gap in r²SCAN is typically 20 to 30% too narrow, by our tests."], "caution": "Some of these results are doubtful; see the notes after them.", "values": {"stable_charges": null, "transition_levels": null}, "structure": {"cell": {"a": 3.484, "b": 12.075, "c": 5.985}, "sites": [["Ba", "4c", 0, 0.3717, 0.25], ["Mg", "4c", 0, 0.1039, 0.25], ["O", "4a", 0, 0, 0], ["O", "4c", 0, 0.6887, 0.25]], "relaxed_in": "r²SCAN", "starting_structure": "a calculated one from the Open Quantum Materials Database"}, "ground_state": {"method": "r²SCAN", "program": "our DFT code", "energy_above_hull_meV_per_atom": 72, "magnetic_order": "none"}, "notes_on_the_results": {"notes": ["VASP then ran HSE06 on two of the defect's structures and on the perfect cell, with the atoms held. Those are the states that were stable in r²SCAN or might become so, and the hybrid hasn't tested any other charge. The valence-band top is the perfect cell's highest level, moved by r²SCAN's step from its k-point to the true top, and the gap of 4.7 eV is HSE06's by our DFT code.", "Its levels in HSE06 aren't settled, since the study in r²SCAN, with self-interaction taken out, traps a hole on it, and the hybrid binds it less than that study does, and by under 0.6 eV if at all, on a structure from that study.", "Counting from the valence-band top, the study from r²SCAN's energies, in the same gap, has (+1/0) at 0.71 eV. That study's energy at a charge of +1 isn't plain r²SCAN's, whose self-interaction tends to spread a carrier. The trapped hole's energy is taken from its orbital, as calculated in the same structure without that carrier.", "These further numbers aren't settled. By HSE06's own states, at +1 and 0, (+1/0) lies 0.33 eV above the valence-band top.", "The remaining notes are on the crystal's structure and ground state.", "The crystal's relaxation began in space group Pnma with 16 atoms in the primitive cell, and ended within 0.03 Å of the higher symmetry of space group Cmcm.", "Another structure of this formula, one from the Materials Project in space group P3_121, lies 17 meV per atom below the crystal."]}, "run_times": {"this_property": ["Our DFT code, r²SCAN single point (8 atoms, 80 k-points): 7 s on 4 vCPUs (Intel Xeon).", "Our DFT code, HSE06 single point with band energies (8 atoms, 48 k-points, bands at 1 k-point): 15 s on 16 vCPUs (Intel Xeon).", "Our DFT code, r²SCAN single point with band energies (8 atoms, 162 k-points, bands at 4 k-points): 9 s on 4 vCPUs (Intel Xeon).", "Our DFT code, r²SCAN DFPT Γ-point phonons, permittivity and Born charges with their ground state (8 atoms, 80 k-points, further k-points of its own for the field's response): 12 s on 16 vCPUs (AMD EPYC).", "pydefect, finite-size charge corrections, 24 runs: 1 to 3 s each on 4 vCPUs (AMD EPYC), summing to 45 s.", "Its runs, timed or not, include those on the perfect crystal, and the semilocal search for the defect's structures."]}}